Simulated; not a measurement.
{"formula": "C8H18N2NiP2S2", "space_group": "P2_1/c", "property": "band gap", "method": {"name": "HSE06, without phonons or spin–orbit coupling, but for the values that name the coupling", "program": "dft", "known_error": "In our tests on crystals of molecules or rare-gas atoms, HSE06's gap was 2 to 4.6 eV narrower than our G₀W₀'s and 3.8 narrower than one measured band gap, though 0.3 above one edge of absorption."}, "structure": {"cell": {"a": 6.24, "b": 6.858, "c": 17.321, "beta": 111.61}, "sites": [["N", "4e", 0.2027, 0.1333, 0.968], ["H", "4e", 0.0794, 0.022, 0.5681], ["H", "4e", 0.1167, 0.5449, 0.3125], ["H", "4e", 0.1187, 0.0284, 0.675], ["H", "4e", 0.1197, 0.615, 0.7085], ["H", "4e", 0.1508, 0.5977, 0.9027], ["H", "4e", 0.16, 0.1118, 0.2621], ["H", "4e", 0.4983, 0.2538, 0.7258], ["H", "4e", 0.5089, 0.2398, 0.6241], ["H", "4e", 0.4761, 0.5286, 0.3275], ["Ni", "2a", 0, 0, 0], ["C", "4e", 0.036, 0.1007, 0.6151], ["C", "4e", 0.0688, 0.0382, 0.203], ["C", "4e", 0.3408, 0.2086, 0.9465], ["C", "4e", 0.4493, 0.1745, 0.1653], ["P", "4e", 0.1385, 0.1507, 0.1206], ["S", "4e", 0.4722, 0.6868, 0.0842]], "relaxed_in": "r²SCAN+rVV10", "starting_structure": "a measured one from the Crystallography Open Database"}, "values": {"band_gap_eV": 4.04, "gap_type": "direct", "valence_top_at": "Γ", "conduction_bottom_at": "Γ", "least_direct_gap_eV": 4.04, "band_gap_with_spin_orbit_eV": 4.03}, "ground_state": {"method": "r²SCAN+rVV10", "program": "dft", "energy_above_hull_meV_per_atom": 127, "band_gap_eV": 2.26, "magnetic_order": "none"}, "notes_on_the_results": {"notes": ["The gap with spin–orbit coupling is HSE06's, less the 0.01 eV that the coupling takes from the gap in r²SCAN on this structure.", "The remaining notes are on the crystal's structure and ground state.", "Its volume ends 9% smaller than in the measured structure from which it began. The calculation leaves out thermal and zero-point expansion."]}, "run_times": {"this_property": ["HSE06 single point with band energies (66 atoms, 18 k-points, bands at 8 k-points): 38 s on 32 vCPUs (Intel Xeon).", "r²SCAN single point, 2 runs (66 atoms): 6 s (18 k-points) and 22 s (60 k-points) on 16 vCPUs (Intel Xeon).", "r²SCAN single point with band energies, 2 runs (66 atoms, 18 k-points): 18 s (bands at 17 k-points) and 45 s (bands at 56 k-points) on 16 vCPUs (Intel Xeon).", "r²SCAN+SOC single point with band energies (66 atoms, 18 k-points, with a search for the band edges over many further k-points): 30 s on 16 vCPUs (Intel Xeon).", "Together these used 53 vCPU-minutes.", "Of these, the runs added for a study of the band edges with spin–orbit coupling (methods run: r²SCAN, r²SCAN+SOC) used 32 vCPU-minutes.", "A calculation may also rest on runs that weren't added for it."]}}